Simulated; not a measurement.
{"formula": "BaSrNiWO6", "space_group": "F-43m", "property": "lattice thermal conductivity", "of": {"temperature_K": 600}, "method": {"name": "the phonons' Boltzmann equation with three-phonon, four-phonon and isotope scattering but none by spins, and wave-like tunnelling between branches, on forces from r²SCAN+U", "program": "The DFT code, phono3py 4.13 and FourPhonon 1.3, with our own scripts for the force constants", "known_error": "In our tests near 300 K, some in PBEsol, crystals that were too anharmonic for this method or had imaginary modes came out at 0.3 to 4 times the measured value."}, "notes": ["Ba and Sr are ordered here on sites with like surroundings, over which a real sample may mix them at random. The conductivity is the ordered model's. Scattering by disorder is left out, so the disordered alloy's may be several times lower, above all where it mixes unlike masses.", "Wavevectors q are in the reciprocal axes of the conventional cell.", "The values leave out spin–orbit coupling.", "The remaining notes are on the crystal's structure and ground state.", "In our tests on oxides of divalent Mn or Ni, the gap in r²SCAN with a U was mostly too narrow, by up to 1.8 eV.", "r²SCAN+U can choose the wrong magnetic order, or give one to a crystal that really has none."], "caution": "Some of these results are doubtful; see the notes after them.", "structure": {"cell": {"a": 7.997}, "sites": [["Ba", "4a", 0, 0, 0], ["Sr", "4b", 0.5, 0.5, 0.5], ["Ni", "4c", 0.25, 0.25, 0.25], ["W", "4d", 0.75, 0.75, 0.75], ["O", "24g", 0.5098, 0.25, 0.25]], "relaxed_in": "r²SCAN+U (U = 2.4 eV on Ni and 3 eV on W)", "starting_structure": "a calculated one from the Materials Project"}, "values": {"conductivity_W_per_m_K": null}, "ground_state": {"method": "r²SCAN+U", "program": "dft", "energy_above_hull_meV_per_atom": 11, "magnetic_order": "antiferromagnetic"}, "notes_on_the_results": {"notes": ["The conductivity isn't settled, since at 600 K the calculated widths of its phonons are on average 10.3% of their frequencies, and we trust this perturbation theory only up to 8%. Without four-phonon scattering, whose calculated rates are unsure once they are so high, the mean width would be 4.4%. The fitted force constants give no imaginary phonon.", "The solution itself came to 1.26 W/(m K), as a mean over directions. That and the figures below may be far off, and count as no values. In our tests, crystals that were too anharmonic mostly came out at 0.4 to 0.9 times their measured conductivities, but CuI at 4 times. The force constants were fitted to the forces in 34 randomly displaced supercells, with Born charges found by perturbation theory with PBEsol+U, on the crystal as relaxed in that, with a U of 6.2 eV on Ni and 6.2 eV on W.", "The forces are those of the antiferromagnetic state that was calculated, at 0 K. Its spins then have less symmetry than the crystal, so the fit averages the force constants over their domains, and misses the harmonic forces by 1.3%. Heat that the spins carry is left out, and so is their scattering of phonons. That scattering would lower the lattice's part, above all where the spins are disordered. In our test at 300 K, MnF₂, MnO and MnTe, and NiO and Fe₂O₃ with a U, came out at 0.7 to 1.4 times their measured conductivities, but Cr₂O₃ at 3.4 times.", "The heat capacity is 3.04 MJ/(m³ K). In displacements as large as classical thermal motion's, the cubic forces are 21% of the harmonic ones. The strongest bonds set that figure, which says little of a loosely held atom. Over all the modes, most of which carry little heat, the phonons' widths are on average 10.3% of their frequencies, and would be 4.4% without four-phonon scattering. Four-phonon collisions make 44% of the scattering of those that carry the heat.", "Half of the heat is carried by phonons below 127 cm⁻¹, and nine tenths below 420, in a spectrum that reaches 839 and whose widest gap runs from 474 to 558. Half is carried by free paths of over 0.75 nm, in modes that hold 6.4% of the heat capacity. Half is carried by phonons that are faster than 2.2 km/s, and half by those that live longer than 0.43 ps. These medians follow whichever modes still carry the heat, so more scattering can raise them.", "By frequency, in steps of 100 cm⁻¹ from zero, the shares of the heat are 42, 24, 9, 12, 6 and 5%, with 3% above 600. By branch, counted from the lowest at each wavevector, the first 6 carry 13, 19, 2, 6, 1 and 5%, and the other 24 together 55%.", "These are the 8 modes with the largest shares of the heat on this mesh of 729 wavevectors, each with its number of equivalent wavevectors, its frequency, speed and lifetime, and their joint share: branch 2 at q = (1/3, 1/9, 1/9), ×24, 48 cm⁻¹, 2.8 km/s, 3.0 ps, 4.5%; branch 2 at q = (2/9, 2/9, 0), ×12, 44 cm⁻¹, 3.1 km/s, 3.7 ps, 3.7%; branch 4 at q = (2/9, 0, 0), ×6, 52 cm⁻¹, 5.4 km/s, 1.5 ps, 2.8%; branch 1 at q = (2/9, 0, 0), ×6, 31 cm⁻¹, 3.1 km/s, 4.4 ps, 2.8%; branch 2 at q = (2/9, 0, 0), ×6, 31 cm⁻¹, 3.1 km/s, 4.4 ps, 2.8%; branch 1 at q = (1/9, 1/9, 1/9), ×8, 25 cm⁻¹, 2.9 km/s, 3.5 ps, 2.6%; branch 2 at q = (1/9, 1/9, 1/9), ×8, 25 cm⁻¹, 2.9 km/s, 3.5 ps, 2.6%; branch 4 at q = (1/3, 1/9, 1/9), ×24, 84 cm⁻¹, 4.6 km/s, 0.50 ps, 2.0%. The modes nearest Γ also stand for the longer waves that the mesh misses, so their shares, and those of the lowest frequencies, depend on the mesh. The four-phonon rates are sampled at random, so the lifetime and share of a mode that is scattered mostly that way can be far off.", "It would be 88% higher without four-phonon scattering, the same with one isotope of each element, and 1% lower by relaxation times, which treat every collision as resisting the flow. The rise without four-phonon scattering is more than those collisions' share suggests, partly since it rests on modes with little other scattering, which are sampled coarsely. Tunnelling between modes gives 44% of it, or 0.55 W/(m K), which is left out of the shares of the heat above. Our own correction for the longest sound waves, which phono3py's mesh samples poorly, gives 4% of the conductivity. In grains of 100 nm, whose walls scatter every phonon, it is 1.23 W/(m K), or 98% as much. That includes 0.55 W/(m K) of tunnelling, which was calculated again with the walls' scattering added to the modes' widths. Of the heat in those grains, tunnelling aside, half is carried below 131 cm⁻¹ and nine tenths below 420, and the lowest three branches carry 32%. Tunnelling isn't calculated again for the mean values without four-phonon scattering and with one isotope of each element, but is held at 0.55 W/(m K).", "By the fitted force constants, the lowest optical mode at Γ is 35 cm⁻¹, with 100% of its kinetic energy on O; and the lowest mode of the waves that double the cell, at L, is 74 cm⁻¹, moving the atoms mostly across the wavevector, with 31% of its kinetic energy on Sr, 29% on W, 28% on Ba and 12% on O. Under 40 cm⁻¹ the fit can be off by tens of cm⁻¹, and can hide a weak instability. A mode can be low because its atoms are heavy, so these shares needn't show which atom is held most loosely.", "At 600 K its phonons are strongly damped. Heat then also shifts their frequencies, which is left out, and can change the value by a third or more.", "In its harmonic spectrum, by frozen waves, a mode at Γ or on the zone's boundary is too soft, beside the calculation's noise, to be sure of its frequency or that it's real."]}, "run_times": {"this_property": ["Drawing of randomly displaced supercells: 1 s on 4 vCPUs (AMD EPYC).", "r²SCAN+U single point, 26 runs (spin-polarised): from 18 s (60 atoms, 2×2×2 k-mesh) to 55 s (100 atoms, 6 k-points) on 16 vCPUs, summing to 17 min.", "r²SCAN+U single point, 9 runs (spin-polarised): from 50 s (60 atoms, 2×2×2 k-mesh) to 4.6 min (100 atoms, 2×2×2 k-mesh) on 4 vCPUs, summing to 18 min.", "r²SCAN+U single point, 3 runs (spin-polarised): from 4 s (80 atoms, 2×2×2 k-mesh) to 4 s (80 atoms, 6 k-points) on one H100 GPU, summing to 13 s.", "PBEsol+U single point, 2 runs (20 atoms, spin-polarised): 13 s (32 k-points) and 45 s (196 k-points) on 4 vCPUs.", "PBEsol+U relaxation (20 atoms, 32 k-points, spin-polarised, 5 steps): 16 s on 4 vCPUs (Intel Xeon 6975P-C).", "PBEsol+U single point with band energies (20 atoms, 196 k-points, bands at 47 k-points, spin-polarised): 22 s on 16 vCPUs (AMD EPYC).", "PBEsol+U single point with band energies, 2 runs (20 atoms, 196 k-points, spin-polarised): 96 s (bands at 19 k-points) and 2.2 min (bands at 21 k-points) on 4 vCPUs (Intel Xeon).", "PBEsol+U DFPT permittivity and Born charges with their ground state (20 atoms, 32 k-points, 144-point k-mesh for the field's response in a reduced basis, spin-polarised): 87 s on one H100 GPU.", "phono3py and FourPhonon, phonon Boltzmann transport with three-phonon scattering and randomly sampled four-phonon processes, after a fit of force constants to given forces (10 atoms, 729 three-phonon q-points): 60 s on 16 vCPUs (AMD EPYC).", "Together these used 6.4 vCPU-hours and 99 s of an H100."]}}